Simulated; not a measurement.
{"title": "Later ligand exchange, on Si(100)-(2×1), with one OH and one H on each dimer, and every OH on the same side of the row: first BCl₃ binds at O–H and loses Cl as HCl; and in this step the grafted group loses Cl as HCl to another O–H", "sort": "later ligand exchange", "process": "Steps of this sort occur in a precursor's half-cycle of atomic layer deposition. These molecules and this surface are one of many combinations that were calculated for comparison, and need not be a working process.", "equation": "O–H* + O–BCl₂* → (O)₂BCl* + HCl", "notation": "A star marks what is bound to the surface. The atoms before a grafted atom count the surface's hydrogens that its ligands have taken, and it may be bonded to more.", "surface": "Si(100)-(2×1), with one OH and one H on each dimer, and every OH on the same side of the row, carrying the product of O–H* + BCl₃ → O–BCl₂* + HCl. Its B atom is bonded to one O of the face's own", "molecules": ["BCl₃, boron trichloride", "HCl, hydrogen chloride"], "series": [{"series": "on several surfaces: first BCl₃ binds at X–H and loses Cl as HCl; and in this step the grafted group loses Cl as HCl to another X–H", "what_changes": "the surface", "here": "Si(100)-(2×1), with one OH and one H on each dimer, and every OH on the same side of the row"}, {"series": "on Si(100)-(2×1), with one OH and one H on each dimer, and every OH on the same side of the row: first MCl₃ binds at O–H and loses Cl as HCl; and in this step the grafted group loses Cl as HCl to another O–H", "what_changes": "the central atom M", "here": "B"}, {"series": "on Si(100)-(2×1), with one OH and one H on each dimer, and every OH on the same side of the row: BCl₃ loses one Cl after another, the first as it arrives from the gas", "what_changes": "the number of ligands already lost", "here": 1}], "method": {"slab": "The slab was cut from the bulk crystal, with 7 atomic layers and an H-capped back. The lowest 2 layers and their H are held. The best arrangements from annealing with the learned potential PET-MAD-S were at most 0.01 eV lower in DFT. The cell has r²SCAN+rVV10's own lattice constants. For this record DFT relaxed all but the 32 held atoms of the slab's 86 (BSi₅₆H₂₃O₄Cl₂), in a periodic cell of 10.87 by 10.87 Å at 90° (1.18 nm²) that is 25 Å high. Any DFT that went into making the slab beforehand, as for its lattice constants, was done in our DFT code, another plane-wave PAW code.", "dft": "Plane-wave PAW DFT in VASP 6.6.1, with a cutoff of 500 eV, a 2×2 mesh of k-points shifted from Γ by 0.5 and 0.5 of a step, Gaussian smearing of 0.01 eV and a dipole correction. Each gas is one molecule in a box, at the same cutoff. The PAW datasets are VASP's B_GW, Cl_h, H_GW, O_GW_new and Si, whose projectors are applied in real space on slabs. Structures were converged on r²SCAN+rVV10's own forces, to 0.03 eV/Å unless a doubt says otherwise, by our optimiser, in which a learned potential only chooses the next point. Each energy is then a single point from a fresh start, with its total moment held at a whole number. Where a closed shell on a slab had orbitals that polarise easily, or a narrow gap, a start with opposed moments was tried too, and a triplet if that won, if the gap was narrow or, in r²SCAN+rVV10, if one atom had filled and empty levels close together. A molecule with a small gap was tried at other total moments. Other methods began from r²SCAN+rVV10's moments, and on a slab kept an open shell's total. The lowest state is given, and that search can miss a lower one. The values in HSE06-D3(BJ), rev-vdW-DF2 and RPBE are such single points on r²SCAN+rVV10's structures, and not those methods' own minima or saddles. RPBE has no dispersion term, so can put a state that dispersion binds, as it does a large adsorbed molecule, far too high. Short launches in RPBE start each run, seed its spins, and print the charges of r²SCAN+rVV10's orbitals, which they then hold still. Their energies and forces, of which VASP can warn, aren't used.", "search": "Paths were searched with the potential PET-MAD (PET-MAD-S 1.6, learned from r²SCAN without spin), with D3(BJ) added. From 4 choices of reacting atoms it relaxed 203 poses with the bonds half made, tried to climb from 15 of them to saddles, and drove the bonds from 20 other starts, and found 35 paths, repeats included. A second learned potential made 130 further searches for saddles. 5 of the lowest paths were then tried in DFT. The record gives one that runs downhill from the gas if there is one, and otherwise the lowest, preferring those without side reactions. Each saddle has a negative curvature in DFT, and was followed down on both sides. A lower path, or another reaction altogether, may exist.", "clusters": "A value “on a cluster” is the slab's in HSE06-D3(BJ), plus the named method's less HSE06-D3(BJ)'s on H5BCl2O2Si, which is cut from each structure around the reacting atoms, with H on its 4 cut bonds. A gas is its own cluster. Those runs are PySCF's, all-electron and scalar-relativistic (X2C), with density fitting and no counterpoise correction. The functionals are in x2c-TZVPPall with added diffuse functions, and the VV10 and rVV10 terms are evaluated on densities that were converged without them. CCSD(T) is on restricted Hartree–Fock orbitals in x2c-TZVPPall, with a frozen core, and without the empty natural orbitals that MP2 and HSE06 hardly fill. MP2 adds those orbitals and the step to x2c-QZVPPall with diffuse functions, without extrapolating. Whatever the cluster leaves out, such as most of a molecule's binding by dispersion, stays the hybrid's. As a test of the cut, the change from r²SCAN+rVV10 to HSE06-D3(BJ) in the barrier differs by 0.04 eV between cluster and slab, or 4% of that value. In six other cases, ωB97M-V's values on a cluster lay a mean 0.07 eV (6%) from its values on the whole slab in our DFT code, mostly binding more, and 0.19 eV (25%) for one adsorption.", "zero_point_terms": "They are harmonic, from the vibrations of 7 atoms at and around the reacting bonds, with all the others held. Each is for r²SCAN+rVV10's own states, and needn't suit a method whose value is between others. DFT's are from central differences of 0.03 Å, which soften the turning of an X–H, so that a free H₂'s or HF's reads up to about 200i cm⁻¹. "}, "known_errors": ["This sort of step missed our check against measurements. Against 4 measured apparent activation energies, of silanes with silica's OH and of water with Al–CH₃, with zero-point terms added, r²SCAN+rVV10 was off by 0.27 eV on average (31% of their mean size), and too low in 2. On the same structures the error was 0.26 eV (30%) in HSE06-D3(BJ), 0.28 eV (33%) in rev-vdW-DF2, 0.48 eV (56%) in RPBE. Of 5 differences over 0.3 eV between those cases, r²SCAN+rVV10 had the right sign in 3, and was off by 0.45 eV (55%) on average. One reference was measured in supercritical CO₂, and one is our slope through two measured rates. No barrier of a metal precursor, or on a nitride, was checked. As a rough test of energies, one molecule's ligand exchanges in r²SCAN+rVV10 released this share of a whole cycle's measured heat, which includes the film's condensation: 72% for Al₂O₃. These checks, and any counts of repeated searches, are from calculations in our DFT code, another code. On our DFT code's structures for 81 cases, VASP's barriers and energies differed from that code's by a mean 0.016 eV in r²SCAN+rVV10 (1.4% of their mean size), by 0.009 eV or less in HSE06-D3(BJ) and RPBE (under 1%), and by 0.031 eV in rev-vdW-DF2 (3%). In the 38 quickest of 64 cases that were repeated whole, r²SCAN+rVV10's values differed by a median 0.013 eV (1%). But three of those searches ended with another path or site, and had values up to fourfold, or 1.5 eV, apart.", "In 97 random steps of this kind, searched with one potential, a second search with twice the tries found a path more than 0.1 eV lower, or one with no barrier, in 16, where barriers averaged 0.9 eV. Three slower ones hadn't ended, and neither search can find a mechanism that wasn't among its routes.", "In our DFT code, a finer k-mesh moved barriers and reaction energies by under 0.01 eV on average (under 1%), and by 0.17 eV at most.", "Energies are electronic ones, extrapolated to no smearing, with no zero-point, thermal or entropy terms and no spin–orbit coupling. They hold for this slab and coverage, and the slab's size wasn't varied for this case."], "doubts": ["Some of these results are doubtful; see the notes after them."], "reacting_bonds": {"site_and_mechanism": "at an OH bonded to one Si, with that group's own hydrogen", "bonds_to_form": ["H74–Cl86", "B84–O73"], "bonds_to_break": ["O73–H74"], "bonds_free_to_break_or_stay": ["B84–Cl86"]}, "outcome": "One saddle was found on the path.", "values": [{"quantity": "barrier", "definition": "The energy of the saddle less that of the surface before the step.", "eV": {"r²SCAN+rVV10": 1.08, "CCSD(T) on a cluster": 1.25, "HSE06-D3(BJ)": 1.12, "rev-vdW-DF2": 0.99, "RPBE": 1.25, "ωB97M-V on a cluster": 1.18}, "agreement": "The slab's 3 methods with dispersion span 0.13 eV, or 12% of r²SCAN+rVV10's value.", "zero_point_term_to_add_eV": {"r²SCAN+rVV10": -0.11}}, {"quantity": "reverse barrier", "definition": "The energy of the saddle less that of the path's end.", "eV": {"r²SCAN+rVV10": 0.97, "CCSD(T) on a cluster": 1.17, "HSE06-D3(BJ)": 0.98, "rev-vdW-DF2": 0.92, "RPBE": 1.03, "ωB97M-V on a cluster": 1.09}, "agreement": "The slab's 3 methods with dispersion span 0.06 eV, or 6% of r²SCAN+rVV10's value.", "zero_point_term_to_add_eV": {"r²SCAN+rVV10": -0.05}}, {"quantity": "reaction energy", "definition": "The energy of the products apart less that of the surface before the step. It's negative where the step releases energy. The surface after was relaxed from this path's end, and may not be in its lowest form.", "eV": {"r²SCAN+rVV10": 0.39, "CCSD(T) on a cluster": 0.32, "HSE06-D3(BJ)": 0.41, "rev-vdW-DF2": 0.33, "RPBE": 0.14, "ωB97M-V on a cluster": 0.35}, "agreement": "The slab's 3 methods with dispersion agree on the sign, and span 0.08 eV, or 21% of r²SCAN+rVV10's value. RPBE, without dispersion, has the same sign as r²SCAN+rVV10.", "zero_point_term_to_add_eV": {"r²SCAN+rVV10": -0.1}}, {"quantity": "reaction energy before anything leaves", "definition": "The energy of the path's end less that of the surface before the step.", "eV": {"r²SCAN+rVV10": 0.12, "CCSD(T) on a cluster": 0.08, "HSE06-D3(BJ)": 0.14, "rev-vdW-DF2": 0.07, "RPBE": 0.22, "ωB97M-V on a cluster": 0.1}, "agreement": "The slab's 3 methods with dispersion agree on the sign, and span 0.07 eV, or 58% of r²SCAN+rVV10's value. RPBE, without dispersion, has the same sign as r²SCAN+rVV10.", "zero_point_term_to_add_eV": {"r²SCAN+rVV10": -0.06}}, {"quantity": "desorption energy of what leaves", "definition": "The energy of the products apart less that of the path's end. It includes the surface's relaxation afterwards, and no barrier to it was searched for.", "eV": {"r²SCAN+rVV10": 0.27, "CCSD(T) on a cluster": 0.24, "HSE06-D3(BJ)": 0.27, "rev-vdW-DF2": 0.26, "RPBE": -0.08, "ωB97M-V on a cluster": 0.25}, "agreement": "The slab's 3 methods with dispersion agree on the sign, and span 0.01 eV, or 4% of r²SCAN+rVV10's value. RPBE, without dispersion, has the opposite sign to r²SCAN+rVV10.", "zero_point_term_to_add_eV": {"r²SCAN+rVV10": -0.04}}], "rate_constants": {"about": "log₁₀ of rates in s⁻¹ over one saddle at one site, by harmonic transition-state theory. Each takes its method's energies, and r²SCAN+rVV10's quantum vibrations of the atoms that the zero-point terms cover, with those under 50 cm⁻¹ raised to that. The spread is that of the methods with dispersion. It isn't the whole error, since tunnelling, other paths, anharmonic motion and the other atoms' entropy are left out. None is given where a barrier is too low for the theory, or from a molecule that the method binds by under 3kT. They haven't been checked against measurements, and aren't rates of growth or etching.", "tables": [{"of": "From the surface before the step over the saddle.", "rates": [{"celsius": 100, "log10_per_second": {"r²SCAN+rVV10": -1.0, "CCSD(T) on a cluster": -3.2, "HSE06-D3(BJ)": -1.6, "rev-vdW-DF2": 0.2, "RPBE": -3.3, "ωB97M-V on a cluster": -2.4}, "spread_in_decades": 3.4}, {"celsius": 200, "log10_per_second": {"r²SCAN+rVV10": 1.7, "CCSD(T) on a cluster": 0.0, "HSE06-D3(BJ)": 1.3, "rev-vdW-DF2": 2.6, "RPBE": -0.1, "ωB97M-V on a cluster": 0.6}, "spread_in_decades": 2.6}, {"celsius": 300, "log10_per_second": {"r²SCAN+rVV10": 3.5, "CCSD(T) on a cluster": 2.0, "HSE06-D3(BJ)": 3.1, "rev-vdW-DF2": 4.3, "RPBE": 2.0, "ωB97M-V on a cluster": 2.6}, "spread_in_decades": 2.3}, {"celsius": 400, "log10_per_second": {"r²SCAN+rVV10": 4.7, "CCSD(T) on a cluster": 3.5, "HSE06-D3(BJ)": 4.4, "rev-vdW-DF2": 5.4, "RPBE": 3.5, "ωB97M-V on a cluster": 4.0}, "spread_in_decades": 1.9}]}, {"of": "Backwards from the path's end over the saddle. The molecule can desorb instead, so this doesn't rank gases by how readily they react.", "rates": [{"celsius": 100, "log10_per_second": {"r²SCAN+rVV10": -0.5, "CCSD(T) on a cluster": -3.3, "HSE06-D3(BJ)": -0.7, "rev-vdW-DF2": 0.1, "RPBE": null, "ωB97M-V on a cluster": -2.1}, "spread_in_decades": 3.4}, {"celsius": 200, "log10_per_second": {"r²SCAN+rVV10": 2.1, "CCSD(T) on a cluster": -0.1, "HSE06-D3(BJ)": 1.9, "rev-vdW-DF2": 2.6, "RPBE": null, "ωB97M-V on a cluster": 0.8}, "spread_in_decades": 2.7}, {"celsius": 300, "log10_per_second": {"r²SCAN+rVV10": 3.8, "CCSD(T) on a cluster": 2.0, "HSE06-D3(BJ)": 3.6, "rev-vdW-DF2": 4.1, "RPBE": null, "ωB97M-V on a cluster": 2.7}, "spread_in_decades": 2.1}, {"celsius": 400, "log10_per_second": {"r²SCAN+rVV10": 4.9, "CCSD(T) on a cluster": 3.4, "HSE06-D3(BJ)": 4.8, "rev-vdW-DF2": 5.3, "RPBE": null, "ωB97M-V on a cluster": 4.0}, "spread_in_decades": 1.9}]}]}, "notes": ["Where two minima follow each other on the path, the saddle between them wasn't located. They can differ in conformation or in bonding.", "A separate search over sites and conformers found no product of this equation alone that lies more than 0.05 eV below this path's.", "HSE06-D3(BJ)'s exact exchange is on VASP's coarser grid (PRECFOCK = Fast). "], "states": {"about": "All of these are r²SCAN+rVV10's, unless a key names another method. An atom's number is its place in the cell, and a bonded neighbour is any atom within about 1.3 times the sum of the covalent radii, which at a saddle can be a mere contact. Energies count from the surface before the step, with any arriving gas far away. An imaginary wavenumber is from DFT's curvature along a direction that the optimiser's model gave, so its size is roughly a lower limit. Stiff vibrations are the harmonic ones above 1300 cm⁻¹, of the atoms around the reacting bonds alone. A slab's gap and edges are those of the whole thin slab at its k-points, surface states and underside included, so they aren't the material's own. Those points omit Γ, so they can overstate even the slab's gap, and serve only to compare states. Where a molecule has no bound empty level, its LUMO is a state of its box. The dipole is the whole cell's, and is positive where its positive end is on top. Bader's charges are left out where their basins were doubtful, and on a slab with covalent bonds between like atoms, where their signs can mislead. Hirshfeld's are on another scale, and are usually several times smaller. ", "in_order": [{"state": "the surface before the step", "is": "a minimum", "energy_eV": 0.0, "lengths_Å": {"H74–Cl86": 6.51, "B84–O73": 4.42, "O73–H74": 0.96, "B84–Cl86": 1.79}, "stiff_vibrations_per_cm": [1385, 3789], "bonded_neighbours_Å": {"O73": "H74 0.96, Si49 1.66", "H74": "O73 0.96", "B84": "O83 1.32, Cl85 1.75, Cl86 1.79", "Cl86": "B84 1.79"}, "hirshfeld_charges_e": {"O73": -0.29, "H74": 0.17, "B84": 0.22, "Cl86": -0.03}, "gap_eV": {"r²SCAN+rVV10": 1.56, "HSE06-D3(BJ)": 2.0}, "band_edges_from_the_vacuum_eV": {"r²SCAN+rVV10": {"highest_filled": -5.27, "lowest_empty": -3.71}, "HSE06-D3(BJ)": {"highest_filled": -5.57, "lowest_empty": -3.57}}, "dipole_e_Å": 0.0}, {"state": "the path's start", "is": "a minimum", "energy_eV": 0.02, "lengths_Å": {"H74–Cl86": 6.46, "B84–O73": 4.22, "O73–H74": 0.97, "B84–Cl86": 1.77}}, {"state": "intermediate 1", "is": "a minimum", "energy_eV": 0.43, "lengths_Å": {"H74–Cl86": 2.47, "B84–O73": 1.74, "O73–H74": 0.97, "B84–Cl86": 1.83}}, {"state": "the saddle", "is": "a saddle", "energy_eV": 1.08, "lengths_Å": {"H74–Cl86": 1.61, "B84–O73": 1.51, "O73–H74": 1.16, "B84–Cl86": 2.34}, "angles_deg": {"O73–H74–Cl86": 139, "B84–Cl86–H74": 52, "H74–O73–B84": 87, "Cl86–B84–O73": 82}, "imaginary_wavenumber_per_cm": 756, "stiff_vibrations_per_cm": [1648], "bonded_neighbours_Å": {"O73": "H74 1.16, B84 1.51, Si49 1.73", "H74": "O73 1.16, Cl86 1.61", "B84": "O83 1.35, O73 1.51, Cl85 1.77, Cl86 2.34", "Cl86": "H74 1.61, B84 2.34"}, "hirshfeld_charges_e": {"O73": -0.2, "H74": 0.09, "B84": 0.24, "Cl86": -0.2}, "gap_eV": {"r²SCAN+rVV10": 1.57, "HSE06-D3(BJ)": 2.01}, "dipole_e_Å": -0.46}, {"state": "the path's end", "is": "a minimum", "energy_eV": 0.12, "lengths_Å": {"H74–Cl86": 1.29, "B84–O73": 1.37, "O73–H74": 2.02, "B84–Cl86": 4.07}, "stiff_vibrations_per_cm": [2797], "bonded_neighbours_Å": {"O73": "B84 1.37, Si49 1.69", "H74": "Cl86 1.29", "B84": "O83 1.36, O73 1.37, Cl85 1.77", "Cl86": "H74 1.29"}, "hirshfeld_charges_e": {"O73": -0.26, "H74": 0.08, "B84": 0.27, "Cl86": -0.08}, "gap_eV": {"r²SCAN+rVV10": 1.57, "HSE06-D3(BJ)": 2.01}, "dipole_e_Å": -0.25}, {"state": "the surface after the step", "is": "a minimum", "lengths_Å": {"B84–O73": 1.36}, "bonded_neighbours_Å": {"O73": "B84 1.36, Si49 1.68", "B84": "O73 1.36, O83 1.36, Cl85 1.77"}, "hirshfeld_charges_e": {"O73": -0.27, "B84": 0.26}, "gap_eV": {"r²SCAN+rVV10": 1.56, "HSE06-D3(BJ)": 2.0}, "band_edges_from_the_vacuum_eV": {"r²SCAN+rVV10": {"highest_filled": -5.53, "lowest_empty": -3.97}, "HSE06-D3(BJ)": {"highest_filled": -5.82, "lowest_empty": -3.82}}, "dipole_e_Å": -0.18}, {"state": "the leaving gas", "is": "a molecule of HCl", "lengths_Å": {"H74–Cl86": 1.28}, "stiff_vibrations_per_cm": [2975], "bonded_neighbours_Å": {"H74": "Cl86 1.28", "Cl86": "H74 1.28"}, "hirshfeld_charges_e": {"H74": 0.11, "Cl86": -0.11}, "homo_lumo_gap_eV": {"r²SCAN+rVV10": 7.79, "HSE06-D3(BJ)": 8.3}}]}, "structures": {"about": "Positions in Å of the reacting groups and the atoms that hold them, with the vacuum along +z. The slab is periodic in its plane, so two bonded atoms may be printed a cell apart. The minima and saddles are r²SCAN+rVV10's.", "the path's start": "Si49 3.28 4.97 14.97; O73 2.96 5.51 16.50; H74 3.53 6.23 16.80; O83 -0.05 2.35 16.47; B84 -0.54 3.29 17.27; Cl85 -0.13 4.99 17.09; Cl86 -1.66 2.81 18.55", "the saddle": "Si49 3.14 4.79 14.85; O73 2.40 4.78 16.42; H74 2.94 4.27 17.32; O83 0.50 3.13 16.34; B84 1.12 4.16 16.94; Cl85 0.13 5.33 17.83; Cl86 2.60 3.23 18.49", "the path's end": "Si49 3.12 4.78 14.89; O73 2.35 4.79 16.40; H74 3.76 5.29 17.76; O83 0.60 3.08 16.38; B84 1.32 4.08 16.95; Cl85 0.90 4.52 18.62; Cl86 5.01 5.39 18.09"}, "notes_on_the_results": {"doubts": ["Intermediate 1 lies 0.41 eV above the path's start. No path up to it was converged, so a higher saddle may lie there."]}, "run_times": ["search for the lowest product with the learned potential PET-MAD and D3(BJ), 2 runs (86 to 88 atoms): 249 to 357 s each on 16 vCPUs (AMD EPYC, Intel Xeon).", "first guesses at the step's saddles with the learned potential PET-MAD and D3(BJ), 2 runs (86 to 88 atoms): 214 to 286 s each on 16 vCPUs (AMD EPYC).", "relaxations with a learned potential, and not DFT, 2 runs (84 to 86 atoms): 17 to 31 s each on one shared H100.", "checks of the proposed structures with the learned potential PET-MAD and D3(BJ), 3 runs (86 to 88 atoms): 45 to 127 s each on 8 vCPUs (AMD EPYC).", "search for the step's paths with the learned potential PET-MAD and D3(BJ) (86 atoms): 1,389 s on 16 vCPUs (AMD EPYC).", "searches for saddles and their ends with a learned potential, and not DFT, 3 runs (86 atoms): 9 to 109 s each on one shared H100.", "single points of a molecule or a capped cluster in HSE06-D3(BJ), ωB97M-V, r²SCAN+rVV10, in a triple-zeta basis, in PySCF, 5 runs (2 to 11 atoms): 8 to 51 s each on 8 vCPUs (AMD EPYC, Intel Xeon).", "CCSD(T) of a molecule or a capped cluster in a triple-zeta basis, with MP2 in a quadruple-zeta one, in PySCF, 5 runs (2 to 11 atoms): 5 to 118 s each on 8 vCPUs (AMD EPYC, Intel Xeon)."]}